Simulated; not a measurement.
{"formula": "Cd2Ge2As3P", "space_group": "C2", "property": "lattice thermal conductivity", "of": {"temperature_K": 600}, "method": {"name": "the phonons' Boltzmann equation with three-phonon, four-phonon and isotope scattering, and wave-like tunnelling between branches, on forces from r²SCAN+rVV10", "program": "The DFT code, phono3py 4.13 and FourPhonon 1.3, with our own scripts for the force constants", "known_error": "In our test of r²SCAN near 300 K on 44 crystals that are bonded in three dimensions, it lay typically 13% above single crystals' measured values and 50% above polycrystals', and one in ten was off by a factor of 2."}, "notes": ["As and P are ordered here on sites with like surroundings, over which a real sample may mix them at random. The conductivity is the ordered model's. Scattering by disorder is left out, so the disordered alloy's may be several times lower, above all where it mixes unlike masses.", "The conductivity is a mean over directions, for the perfect lattice as it is at 0 K, whether or not that survives to this temperature.", "The force constants were fitted to the forces in 178 randomly displaced supercells, with Born charges found by perturbation theory with r²SCAN.", "The strongest bonds set the cubic forces' share, which says little of a loosely held atom.", "The carriers' medians are weighted by the heat that each mode carries, and that of the free path needn't be the product of the other two. These medians follow whichever modes still carry the heat, so more scattering can raise them.", "Branches are counted from the lowest at each wavevector.", "The phonons' mesh has 1,430 wavevectors, and a listed mode's share of the heat is that of all its equivalent wavevectors together. The modes nearest Γ also stand for the longer waves that the mesh misses, so their shares, and those of the lowest frequencies, depend on the mesh. The four-phonon rates are sampled at random, so the lifetime and share of a mode that is scattered mostly that way can be far off.", "Tunnelling between branches is in the conductivity, and is left out of the shares of the heat and of the medians.", "The grains' walls are taken to scatter every phonon. The values by axis within one grain have the bulk crystal's tunnelling.", "An element's sites are numbered in the order in which the structure lists them.", "Wavevectors q are in the reciprocal axes of the conventional cell."], "caution": "The crystal's structure or ground state is in some doubt; see the notes after the results.", "structure": {"cell": {"a": 12.538, "b": 5.921, "c": 5.879, "beta": 117.47}, "sites": [["Cd", "4c", 0.1205, 0, 0.8608], ["Ge", "4c", 0.1236, 0.5125, 0.3781], ["As", "2a", 0, 0.2878, 0], ["As", "4c", 0.2505, 0.2608, 0.7244], ["P", "2b", 0, 0.7225, 0.5]], "relaxed_in": "r²SCAN+rVV10", "starting_structure": "a calculated one from the Open Quantum Materials Database"}, "values": {"conductivity_W_per_m_K": 3.2, "conductivity_by_axis_W_per_m_K": {"a": 3.1, "b": 3.2, "c": 3.2}, "isotopically_pure_conductivity_W_per_m_K": 3.2, "conductivity_in_100_nm_grains_W_per_m_K": 1.7, "conductivity_by_axis_within_one_100_nm_grain_W_per_m_K": {"a": 1.6, "b": 1.8, "c": 1.7}, "frequency_below_which_heat_is_carried_in_100_nm_grains_cm-1": {"50%": 44, "90%": 121}, "percent_of_heat_by_the_lowest_three_branches_in_100_nm_grains": 58, "lattice_thermal_diffusivity_mm2_per_s": 1.9, "isochoric_heat_capacity_MJ_per_m3_K": 1.68, "heat_carriers": {"median_free_path_nm": 93, "median_speed_km_per_s": 2.3, "median_lifetime_ps": 36, "percent_of_heat_capacity_that_carries_half_the_heat": 0.31}, "frequency_below_which_heat_is_carried_cm-1": {"50%": 27, "90%": 92}, "percent_of_heat_by_frequency_cm-1": {"0 to 20": 26, "20 to 40": 42, "40 to 60": 12, "60 to 80": 7, "80 to 100": 4, "100 to 120": 4, "120 to 140": 2, "over 140": 3}, "percent_of_heat_by_branch": {"1": 31, "2": 27, "3": 19, "4": 2, "5": 5, "6": 2, "7 to 24": 13}, "modes_that_carry_the_most_heat": [{"branch": 3, "at": "q = (0, 0, 1/13)", "equivalent_wavevectors": 2, "frequency_cm-1": 22, "speed_km_per_s": 4.5, "lifetime_ps": 100, "percent_of_heat": 3.3}, {"branch": 1, "at": "q = (0, 0, 1/13)", "equivalent_wavevectors": 2, "frequency_cm-1": 11, "speed_km_per_s": 2.8, "lifetime_ps": 260, "percent_of_heat": 3.3}, {"branch": 2, "at": "q = (0, 1/11, 0)", "equivalent_wavevectors": 2, "frequency_cm-1": 15, "speed_km_per_s": 2.7, "lifetime_ps": 230, "percent_of_heat": 3.0}, {"branch": 3, "at": "q = (0, 1/11, 0)", "equivalent_wavevectors": 2, "frequency_cm-1": 22, "speed_km_per_s": 4.3, "lifetime_ps": 89, "percent_of_heat": 3.0}, {"branch": 3, "at": "q = (1/5, 0, 0)", "equivalent_wavevectors": 2, "frequency_cm-1": 24, "speed_km_per_s": 3.9, "lifetime_ps": 93, "percent_of_heat": 2.6}, {"branch": 3, "at": "q = (1/5, 0, −1/13)", "equivalent_wavevectors": 2, "frequency_cm-1": 26, "speed_km_per_s": 4.4, "lifetime_ps": 72, "percent_of_heat": 2.6}, {"branch": 1, "at": "q = (1/5, 0, 0)", "equivalent_wavevectors": 2, "frequency_cm-1": 15, "speed_km_per_s": 2.6, "lifetime_ps": 190, "percent_of_heat": 2.4}, {"branch": 2, "at": "q = (0, 1/11, 1/13)", "equivalent_wavevectors": 4, "frequency_cm-1": 18, "speed_km_per_s": 2.9, "lifetime_ps": 91, "percent_of_heat": 2.2}], "heat_capacity_weighted_anharmonic_linewidth_percent_of_frequency": 2.9, "cubic_forces_at_classical_thermal_displacements_percent_of_harmonic": 26, "four_phonon_percent_of_heat_carrying_phonons_scattering": 22, "tunnelling_percent_of_conductivity": 3}, "ground_state": {"method": "r²SCAN+rVV10", "program": "dft", "energy_above_hull_meV_per_atom": 2, "magnetic_order": "none"}, "notes_on_the_results": {"notes": ["The conductivity would be 30% higher without four-phonon scattering, and 1% lower in the relaxation-time approximation.", "Our own correction for the longest sound waves, which phono3py's mesh samples poorly, gives 17% of the conductivity.", "Tunnelling isn't calculated again for the mean values without four-phonon scattering, with one isotope of each element and in grains, but is held at 0.11 W/(m K).", "By the fitted force constants, the lowest optical mode at Γ is 48 cm⁻¹, with 64% of its kinetic energy on Cd and 27% on As (18% on As2); and the lowest mode of the waves that double the cell, at the zone-boundary point q = (1, 0, 0), is 41 cm⁻¹, with 69% of its kinetic energy on Cd and 31% on As (31% on As2).", "A separate calculation of its harmonic spectrum, by frozen waves, found no imaginary mode at its own wavevectors.", "The remaining notes are on the crystal's structure and ground state.", "In r²SCAN+rVV10, a gap as narrow as this crystal's is often half the real one, or less."]}, "run_times": {"this_property": ["Drawing of randomly displaced supercells: 2 s on 4 vCPUs (AMD EPYC).", "r²SCAN+rVV10 single point, 55 runs: from 28 s (24 atoms, 36 k-points) to 3.7 min (40 atoms, 24 k-points) on 4 vCPUs, summing to 70 min.", "r²SCAN+rVV10 single point, 101 runs: from 10 s (24 atoms, 32 k-points) to 66 s (40 atoms, 4×4×4 k-mesh) on 16 vCPUs, summing to 37 min.", "r²SCAN+rVV10 single point, 26 runs: from 3 s (40 atoms, 20 k-points) to 4 s (40 atoms, 4×4×4 k-mesh) on one H100 GPU, summing to 89 s.", "r²SCAN DFPT permittivity and Born charges with their ground state (8 atoms, 200 k-points, further k-points of its own for the field's response): 14 min on 4 vCPUs (Intel Xeon 6975P-C).", "phono3py and FourPhonon, phonon Boltzmann transport with three-phonon scattering and randomly sampled four-phonon processes, after a fit of force constants to given forces (8 atoms, 1,430 three-phonon q-points): 5.6 min on 16 vCPUs (Intel Xeon).", "Together these used 17 vCPU-hours and 89 s of an H100."]}}